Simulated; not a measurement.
{"formula": "SrMg3SnN4", "space_group": "Cm", "property": "band gap", "method": {"name": "HSE06, without phonons or spin–orbit coupling, but for the values that name the coupling", "program": "dft", "known_error": "In our tests on 150 semiconductors to which it gave 1 to 4 eV, HSE06 missed the measured gap by 0.3 eV on average, and was up to about 1 eV too narrow in ionic ones."}, "notes": ["The change that spin–orbit coupling makes to the gap is from HSE06 made self-consistent with it.", "Coordinates of k are in the reciprocal axes of the conventional cell."], "values": {"band_gap_eV": 2.03, "gap_type": "indirect, but nearly direct", "valence_top_at": "zone-boundary point k = (0, 0, 0.5)", "conduction_bottom_at": "Γ", "least_direct_gap_eV": 2.05, "least_direct_gap_at": "Γ", "band_gap_with_spin_orbit_eV": 2.03, "least_direct_gap_with_spin_orbit_eV": 2.05}, "structure": {"cell": {"a": 12.083, "b": 3.453, "c": 8.53, "beta": 134.4}, "sites": [["Sr", "2a", 0, 0, 0], ["Mg", "2a", 0.176, 0, 0.8396], ["Mg", "2a", 0.3687, 0, 0.5541], ["Mg", "2a", 0.8035, 0, 0.1846], ["Sn", "2a", 0.6291, 0, 0.458], ["N", "2a", 0.2334, 0, 0.6591], ["N", "2a", 0.3999, 0, 0.1829], ["N", "2a", 0.5886, 0, 0.8559], ["N", "2a", 0.7475, 0, 0.3628]], "relaxed_in": "r²SCAN", "starting_structure": "a calculated one, made by putting other elements into a structure from the Materials Project or the Crystallography Open Database and relaxing it with the learned potential PET-OMat"}, "ground_state": {"method": "r²SCAN", "program": "dft", "energy_above_hull_meV_per_atom": 34, "band_gap_eV": 1.4, "band_gap_with_spin_orbit_eV": 1.4, "magnetic_order": "none"}, "notes_on_the_results": {"notes": ["The remaining notes are on the crystal's structure and ground state.", "The crystal lies 34 meV per atom above another structure of this formula, one built by analogy with a form of SrMg₃SiN₄, in space group I4_1/a."]}, "run_times": {"this_property": ["HSE06 single point with band energies (9 atoms, 144 k-points, bands at 4 k-points): 24 s on 16 vCPUs (AMD EPYC).", "HSE06 single point (9 atoms, 30 k-points): 11 s on 16 vCPUs (AMD EPYC).", "HSE06+SOC single point (9 atoms, 30 k-points): 22 s on 16 vCPUs (AMD EPYC).", "Together these used 15 vCPU-minutes."]}}